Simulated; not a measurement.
{"formula": "Ra2CmRuO6", "space_group": "Fm-3m", "property": "band gap", "method": {"name": "HSE06, without phonons or spin–orbit coupling", "program": "dft", "known_error": "We have no test on such magnets, and in our tests on four magnetic dioxides of actinides HSE06 missed the measured gap by 0.3 eV on average."}, "notes": ["The least direct gap is taken within one spin.", "HSE06 with spin–orbit coupling isn't set up here for magnets.", "Spin–orbit coupling, which is left out, may change this gap.", "The remaining notes are on the crystal's structure and ground state.", "Nearly all the compounds of Cm and Ra from which the hull is built are copies of like elements' compounds, so a missing competing phase is likelier than usual.", "The ground state's two gaps alone don't show whether spin–orbit coupling has inverted the bands.", "The magnetic orders were compared without spin–orbit coupling, which is strong on Ru, and can change which is lowest.", "r²SCAN can choose the wrong magnetic order, or give one to a crystal that really has none."], "caution": "Some of these results are doubtful; see the notes after them.", "values": {"band_gap_eV": 1.59, "gap_type": "indirect", "valence_top_at": "Γ", "conduction_bottom_at": "X", "least_direct_gap_eV": 1.79, "least_direct_gap_at": "X", "band_gap_with_spin_orbit_eV": null}, "structure": {"cell": {"a": 8.534}, "sites": [["Ra", "8c", 0.25, 0.25, 0.25], ["Cm", "4a", 0, 0, 0], ["Ru", "4b", 0.5, 0.5, 0.5], ["O", "24e", 0.2689, 0, 0]], "relaxed_in": "r²SCAN", "starting_structure": "a guess, made by putting other elements into another crystal's structure, with its cell estimated from like compounds, by learned potentials and a fit to DFT's volumes"}, "ground_state": {"method": "r²SCAN", "program": "dft", "energy_above_hull_meV_per_atom": 0, "band_gap_eV": 0.53, "band_gap_with_spin_orbit_eV": 0.14, "magnetic_order": "ferrimagnetic"}, "notes_on_the_results": {"notes": ["Both edges belong to the majority spin.", "HSE06 can hold up moments and open a false gap in a compound of a 4d or 5d metal that is really a metal, as many ruthenates and molybdates are."]}, "run_times": {"this_property": ["HSE06 single point (10 atoms, 4×4×4 k-mesh, spin-polarised): 25 s on 16 vCPUs (AMD EPYC)."]}}